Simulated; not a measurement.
{"formula": "Ta4NbRu3", "space_group": "P4/mmm", "property": "electric field gradients and quadrupole couplings", "method": {"name": "r²SCAN", "program": "dft", "known_error": "In our tests on 74 crystals, 83 quadrupole couplings of various elements lay typically 10% from the measured ones, and within 25% four times in five, though small ones can be far off."}, "notes": ["Spin–orbit coupling is left out, which can move the gradients at and beside Ta. In our tests it moved some heavy elements' by next to nothing, and Bi's in Bi₂Se₃ by over half."], "caution": "Some of these results are doubtful; see the notes after them.", "values": {"sites": null}, "structure": {"cell": {"a": 4.506, "c": 6.354}, "sites": [["Ta", "4i", 0, 0.5, 0.2491], ["Nb", "1a", 0, 0, 0], ["Ru", "1b", 0, 0, 0.5], ["Ru", "1c", 0.5, 0.5, 0], ["Ru", "1d", 0.5, 0.5, 0.5]], "relaxed_in": "r²SCAN", "starting_structure": "a calculated one from the Alexandria database"}, "ground_state": {"method": "r²SCAN", "program": "dft", "energy_above_hull_meV_per_atom": 8, "magnetic_order": "none"}, "notes_on_the_results": {"notes": ["The gradients are for atoms at rest. Vzz is the tensor's principal value of largest size, in 10²¹ V/m², and η its asymmetry. C_Q is the size of eQVzz/h, for ⁹³Nb, which has spin 9/2 and Q = −320 mb (Stone, IAEA, INDC(NDS)-0833, 2021). A site's number counts its element's sites in the structure's order. None is given as a value, since a gradient at Nb didn't settle.", "The gradient at Nb didn't settle, since its Vzz of about +0.40 changes by 0.12 on a coarser mesh of k-points.", "Vzz at other sites: Ta +0.60, Ru1 −11.1, Ru2 +10.9, Ru3 +0.50. Vzz at Ta is unsure, since it changes much with the k-points.", "At another element's site that isn't called unsure, a coarser mesh of k-points may change the gradient by up to a quarter, or by 0.04 × 10²¹ V/m² where it is small."]}, "run_times": {"this_property": ["r²SCAN single point with electric field gradients (8 atoms, 2,916 k-points): 15 s on 16 vCPUs (AMD EPYC).", "r²SCAN single point with electric field gradients (8 atoms, 1,372 k-points): 24 s on 4 vCPUs (AMD EPYC).", "Together these used 5.6 vCPU-minutes."]}}